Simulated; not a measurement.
{"formula": "Gd5O4(TeO3)2Cl3", "space_group": "C2/m", "property": "electric field gradients and quadrupole couplings", "method": {"name": "r²SCAN", "program": "dft", "known_error": "In our tests on 74 crystals, none a known magnet or with a U, 83 quadrupole couplings lay typically 10% from the measured ones, but small ones can be far off, and in four salts with nearly degenerate d orbitals Fe's Mössbauer splittings were mostly 1.6 to 3 times too large."}, "notes": ["The gradients are for atoms at rest. Vzz is the tensor's principal value of largest size. A coupling is the size of eQVzz/h, for the isotope's tabulated quadrupole moment Q (Stone, IAEA, INDC(NDS)-0833, 2021). A site's number counts its element's sites in the structure's order.", "Spin–orbit coupling is left out, which can move the gradients at and beside Gd and Te. In our tests it moved some heavy elements' by next to nothing, and Bi's in Bi₂Se₃ by over half.", "The gradient at Gd1, Gd2 and Gd3 is less sure than the known error says: in our tests on three metals, Gd's was 0.4 to 1.6 times the measured one.", "The gradients are those of the magnetic state, whose order, uneven filling of the orbitals or slight distortion can give a site a gradient or an asymmetry that the structure's symmetry forbids. Where it makes a site's atoms differ, the largest is given. An NQR line leaves out the hyperfine field of that order, which would split it.", "The remaining notes are on the crystal's structure and ground state.", "The gap in r²SCAN is typically 20 to 30% too narrow, by our tests.", "r²SCAN can choose the wrong magnetic order, or give one to a crystal that really has none."], "caution": "Some of these results are doubtful; see the notes after them.", "structure": {"cell": {"a": 12.369, "b": 5.574, "c": 10.068, "beta": 89.74}, "sites": [["Gd", "2a", 0, 0, 0], ["Gd", "4i", 0.2897, 0, 0.1023], ["Gd", "4i", 0.4018, 0, 0.7732], ["Te", "4i", 0.0883, 0, 0.6713], ["Cl", "2d", 0, 0.5, 0.5], ["Cl", "4i", 0.1623, 0, 0.3451], ["O", "4i", 0.2322, 0, 0.7132], ["O", "8j", 0.0555, 0.2436, 0.798], ["O", "8j", 0.1448, 0.2535, 0.0573]], "relaxed_in": "r²SCAN", "starting_structure": "a guess, made by putting other elements into another crystal's structure, and relaxing or resizing it with learned potentials"}, "values": {"sites": {"Gd1": {"Vzz_1e21_V_per_m2": -18.4, "asymmetry": 0.95, "isotope": "155Gd", "quadrupole_coupling_size_MHz": 565, "highest_NQR_line_MHz": 322}, "Gd2": {"Vzz_1e21_V_per_m2": 9.91, "asymmetry": 0.83, "isotope": "155Gd", "quadrupole_coupling_size_MHz": 304, "highest_NQR_line_MHz": 169}, "Gd3": {"Vzz_1e21_V_per_m2": -18.7, "asymmetry": 0.17, "isotope": "155Gd", "quadrupole_coupling_size_MHz": 574, "highest_NQR_line_MHz": 288}, "Te": {"Vzz_1e21_V_per_m2": -49.0, "asymmetry": 0.16}, "Cl1": {"Vzz_1e21_V_per_m2": 3.99, "asymmetry": 0.63, "Vzz_axis": "towards a neighbouring Gd", "isotope": "35Cl", "quadrupole_coupling_size_MHz": 7.89, "highest_NQR_line_MHz": 4.2}, "Cl2": {"Vzz_1e21_V_per_m2": 2.37, "asymmetry": 0.6, "Vzz_axis": "at 38° to its shortest bond (to Gd)", "isotope": "35Cl", "quadrupole_coupling_size_MHz": 4.68, "highest_NQR_line_MHz": 2.47}, "O1": {"Vzz_1e21_V_per_m2": 10.1, "asymmetry": 0.15, "isotope": "17O", "quadrupole_coupling_size_MHz": 6.24, "highest_NQR_line_MHz": 1.86}, "O2": {"Vzz_1e21_V_per_m2": 9.84, "asymmetry": 0.1, "isotope": "17O", "quadrupole_coupling_size_MHz": 6.09, "highest_NQR_line_MHz": 1.82}, "O3": {"Vzz_1e21_V_per_m2": -1.02, "asymmetry": 0.78, "isotope": "17O", "quadrupole_coupling_size_MHz": 0.631, "highest_NQR_line_MHz": 0.173}}}, "ground_state": {"method": "r²SCAN", "program": "dft", "energy_above_hull_meV_per_atom": 0, "magnetic_order": "antiferromagnetic", "kind_of_order_is_decided_in_this_method": false}, "notes_on_the_results": {"notes": ["By Löwdin's projections, Cl1's p orbital along the axis of Vzz holds 1.80 electrons, and the two across it 1.90 each on average; Cl2's p orbital along the axis of Vzz holds 1.83 electrons, and the two across it 1.86 each on average. These counts move charge from anions to cations, so they compare only between sites with like neighbours, and to about 0.03 electron. In our tests an imbalance of under 0.2 electron followed the gradient poorly.", "Where the asymmetry is near 1, Vzz's sign and axis say little.", "The remaining notes are on the crystal's structure and ground state.", "The magnetic order is undecided, since the lowest states are too close to rank with confidence."]}, "run_times": {"this_property": ["r²SCAN single point with electric field gradients (40 atoms, 60 k-points, spin-polarised): 2.6 min on 16 vCPUs (Intel Xeon).", "r²SCAN single point (40 atoms, 60 k-points, spin-polarised): 2.5 min on 16 vCPUs (Intel Xeon).", "Together these used 81 vCPU-minutes."]}}